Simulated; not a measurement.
{"formula": "MgHf2Pd9", "space_group": "P4/mmm", "property": "optical response and colour of a metal", "method": {"name": "r²SCAN", "program": "dft", "known_error": "In our tests on 21 metals, its reflectance near 633 nm missed the measured one by 4 percentage points in the median, but by 19 to 28 in copper, TiN and AuAl₂, and in an earlier test by 38 in VN."}, "notes": ["The spectrum is that of independent particles, without local fields or spin–orbit coupling. The free electrons' damping isn't calculated, but taken as 0.1 eV. The transitions between bands are smeared by 0.1 eV, and their lifetimes, which would smooth peaks and dips, are left out.", "A reflectance is a flat surface's at normal incidence, and the colour is that of its mirror reflection in daylight. They and ε are means over polarisations. The film is free-standing and has that mean ε, and the sunlight is AM1.5G. The sphere is far smaller than the wavelength, and a value for a range is a mean over photon energy.", "The lowest plasmon is taken as the first energy at which ε₁ rises through zero with an ε₂ under 2, or under 5 if that zero is sharp. The strongest peak of energy loss can lie far higher. Over 8 eV ε₁ often grazes zero, so the plasmon can be many eV wide, and another zero could have counted. Its energy hasn't been tested against measurement."], "values": {"unscreened_plasma_energy_of_free_electrons_eV": 3.95, "least_unscreened_plasma_energy_over_polarisations_eV": 3.03, "polarisation_of_plasmon_and_onset": "across c", "lowest_plasmon_eV": 9.35, "interband_onset_eV": null, "reflectance_percent": {"450 nm": 65, "550 nm": 59, "633 nm": 56, "650 nm": 56}, "permittivity_at_633_nm": {"ε1": 20, "ε2": 32}, "interband_ε2": {"0.5 eV": 39, "0.75 eV": 12, "1 eV": 7.3, "1.25 eV": 7.9, "1.5 eV": 14, "2 eV": 33, "3 eV": 17, "5 eV": 7.4}, "colour_CIELAB": {"L*": 81, "a*": -1, "b*": -4, "C*": 4}, "sunlight_absorbed_by_an_opaque_piece_percent": 46, "daylight_through_a_10_nm_film_percent": 11, "width_of_hyperbolic_range_eV": 0.0, "absorption_of_a_small_sphere_in_water_um2_per_um3": {"400 to 700 nm": 8.9, "700 to 1350 nm": 3.7}, "mean_interband_ε2_from_800_to_2500_nm": 13}, "structure": {"cell": {"a": 3.975, "c": 11.865}, "sites": [["Mg", "1a", 0, 0, 0], ["Hf", "2g", 0, 0, 0.3277], ["Pd", "1c", 0.5, 0.5, 0], ["Pd", "2e", 0, 0.5, 0.5], ["Pd", "2h", 0.5, 0.5, 0.3346], ["Pd", "4i", 0, 0.5, 0.1679]], "relaxed_in": "r²SCAN", "starting_structure": "a calculated one from the Alexandria database"}, "ground_state": {"method": "r²SCAN", "program": "dft", "energy_above_hull_meV_per_atom": 0, "magnetic_order": "none"}, "notes_on_the_results": {"notes": ["The free electrons' plasma energy is 3.95 eV (4.3 across c and 3.0 along c). The plasmon is given for light polarised across c, where the crystal conducts best. That polarisation's ε₁ first rises through zero at 0.92 eV, but with an ε₂ of 7.7 that is too damped to count as a plasmon. The lowest zero that is sharp, or has little loss, is the plasmon at 9.35 eV.", "Up to 8 eV, the mean ε₂ of the transitions between bands has a local peak of 35 at 2.4 eV. For light polarised across c, the ε₂ of the transitions between bands is already over 1 at 0.3 eV, the lowest energy that is looked at, so no onset is given. A clear window, in which it stays under 1 just above the plasmon, is looked for only where the plasmon lies under 5 eV.", "Between 0.5 and 5 eV, a small sphere of it in water absorbs with its most prominent peak at 0.89 eV, where its cross-section for each volume is 10 μm² per μm³ and ε is −2.1 + 7.8i for the polarisation that absorbs most. By 5 eV that cross-section has risen further, to 73. The sphere's plasmon needs ε₁ near −3.5 and a small ε₂.", "From 0.38 eV to 0.46 eV, ε₁ is negative for one polarisation and positive for another. But to count as hyperbolic it has to be larger in size than ε₂ in both, and no such range is 0.05 eV wide. Within that stretch it comes nearest at 0.41 eV, where ε is −90 + 46i across c and 5.4 + 79i along c."]}, "run_times": {"this_property": ["r²SCAN single point with independent-particle optics (12 atoms, 324 k-points, 162-point k-mesh for the optics, 225 bands, k·p interpolation between the k-points): 3.5 min on 4 vCPUs (Intel Xeon)."]}}